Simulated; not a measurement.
{"formula": "NaLi3Np2Se6", "space_group": "C2/m", "property": "magnetic ordering temperature, exchange couplings and magnons", "method": {"name": "r²SCAN linear response, with a classical Monte Carlo", "program": "The DFT code and UppASD 6.0.2", "known_error": "Our tests had too few crystals with such spins to give its error."}, "notes": ["These values belong to the calculated collinear order, which may well not be the real one, and another order would have others.", "The spins are turned slightly, with all the electrons free to relax, and the energy is mapped on E = −Σ J e·e over pairs of unit vectors, so a positive J favours parallel spins.", "The response is on a k-mesh of 48 points, with 252 empty bands and a smearing of 0.05 eV.", "The Curie–Weiss temperature is much rougher than an ordering temperature, and can have the wrong sign where couplings compete.", "With the same couplings, quantum spins S would have mean-field and Curie–Weiss temperatures (S + 1)/S times as large as these classical ones.", "The remaining notes are on the crystal's structure and ground state.", "A partly filled 5f shell has several states in r²SCAN, and a calculation can end in one that is up to 0.1 eV per atom above the lowest, with another gap and another ranking of the magnetic orders.", "The ground state's moments on neptunium are the spins alone, without the orbital moments that spin–orbit coupling brings. The real moments on neptunium, and their order, may be quite different, or they may vanish.", "r²SCAN puts the filled 5f levels of neptunium too high and the empty ones too low, so the real gap may be much wider than r²SCAN's.", "r²SCAN can choose the wrong magnetic order, or give one to a crystal that really has none."], "caution": "Some of these results are doubtful; see the notes after them.", "values": {"neel_temperature_K": null}, "structure": {"cell": {"a": 17.215, "b": 4.126, "c": 8.167, "beta": 102.09}, "sites": [["Na", "2a", 0, 0, 0], ["Li", "2c", 0, 0, 0.5], ["Li", "4i", 0.3399, 0, 0.1587], ["Np", "4i", 0.3403, 0, 0.6776], ["Se", "4i", 0.1688, 0, 0.5751], ["Se", "4i", 0.1747, 0, 0.0925], ["Se", "4i", 0.4994, 0, 0.7352]], "relaxed_in": "r²SCAN", "starting_structure": "a calculated one from the Alexandria database"}, "ground_state": {"method": "r²SCAN", "program": "dft", "energy_above_hull_meV_per_atom": 36, "magnetic_order": "antiferromagnetic"}, "notes_on_the_results": {"notes": ["Because of the f moments of Np, none of the figures below is given as a value.", "In this calculation it is an insulator. Its spins are Np 3.00 μB, with what they induce around them. Spin–orbit coupling is left out, and the functional describes the f moments of Np badly, so what follows may be far from the truth.", "The chief couplings in meV, each with the first atom's number of such neighbours and how their spins lie: Np–Np +2.06 (2 at 4.13 Å, opposed), +4.18 (2 at 4.31 Å, half opposed), +0.12 (2 at 6.97 Å, half opposed), +0.24 (2 at 7.25 Å, half opposed), −0.39 (2 at 7.90 Å, opposed), −0.16 (2 at 7.93 Å, opposed). They are chosen by strength, number and nearness, and the strongest left out is Np–Np −0.23 (2 at 9.09 Å, half opposed).", "All of one atom's couplings add up to: Np −2.95 meV. In such a sum each counts as positive where it favours this order. The model fades them out between 7 and 14 Å, and each sum is of the faded ones, though the chief couplings are given whole. Pairs that the crystal's symmetry relates have different couplings in this order, which no Heisenberg model on a rigid lattice would give. The couplings are therefore averaged, and then add up to: Np −3.32 meV. In the model, parallel spins lie 7.5 meV per spin below this order, with the structure held.", "Cooled in UppASD, the model ends in another collinear order, 8.3 meV per spin below this order. In that state the Np–Np pairs at 4.13 Å that are opposed in this order have a mean cosine of +1.00, and the Np–Np pairs at 4.31 Å that are opposed in this order have a mean cosine of +1.00. That is for the averaged couplings. With those that were calculated, a small turn lowers this order's energy markedly, so a canted state or another order may lie lower.", "In a classical Monte Carlo (UppASD) the cooled state orders at 18 K, against 52 K in mean field. That state isn't the collinear order that was calculated. Couplings from small turns may not hold so far from the calculated order, so they suggest only that turning some spins would lower it. In one direction the order has next to no stiffness, so the Monte Carlo's figure depends much on the shape of the sample that was simulated, and isn't given as a value. The Curie–Weiss temperature is +45 K for these classical spins.", "In our tests this response put near neighbours' couplings up to about 4 meV too far in favour of the order that it started from. With couplings as weak as these, that can decide whether the order is stable, and raise its temperature and its magnons' energies and speeds."]}, "run_times": {"this_property": ["r²SCAN single point (24 atoms, 36 k-points, spin-polarised, light settings): 7.0 min on 16 vCPUs (Intel Xeon).", "r²SCAN single point with exchange couplings (24 atoms, 48 k-points, spin-polarised): 20 min on 32 vCPUs (Intel Xeon).", "UppASD, classical Heisenberg Monte Carlo temperature scan with the model's ground state (4 spins and 148 couplings per cell, supercells of some thousands of spins): 31 s on 16 vCPUs (AMD EPYC).", "Together these used 12 vCPU-hours."]}}